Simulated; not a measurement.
{"material": "amorphous SiO₂/largely crystalline HfO₂ with an oxide layer of Eu", "family": "dipole layers between amorphous silica and largely crystalline hafnia", "design": {"dopant": "Eu", "codopant": null, "share": 50}, "added_cations_1e14_per_cm2": {"Eu": 7.26}, "method": "Learned potentials made this structure. NEP89 quenched the two films, and PET-MAD relaxed them, and then, with every mass set to 25 u, melted the middle of the stack at 5000 K, held it at 3200 K for 4.5 ps, cooled it to 1400 K in 9 ps and then to 100 K, and relaxed it. r²SCAN in VASP at 420 eV (PAW, Γ point, dipole correction) then relaxed it for up to 12 steps, towards 0.12 eV/Å. Atoms tagged 0 stayed where the potentials put them, and those tagged 2 moved as one body. A threshold shift is the vacuum step of a blank, which is the same stack with a layer of HfO₂, less this stack's. The learned potential is poor for open 4f shells, so it melted Y in place of Eu, and only the DFT relaxation tells the two apart. There Eu is trivalent, with its 4f electrons held in the core, so their levels are left out of the gap. Our DFT code has no PAW file of Eu, Gd or Yb with 4f in the core, so VASP calculated these cells. The undoped ones are our DFT code's.", "check_against_measurements": "This method missed its check: for six elements, differences between mean shifts were 0.32 V off, where 0.25 was allowed and predicting no change gives 0.44. That supports a large change's direction, and not its size. The other quantities are unchecked. No measured shift was compared for Eu.", "limits": "There is no silicon channel, gate metal or fixed charge, and the layer was put at the interface by hand. The potentials have no explicit long-range electrostatics. PET-MAD's energies favour large dipoles more than r²SCAN's do, so it probably exaggerates differences between layers. The slab's free faces can set its gap. The melt's height is fixed by an assumed volume for each oxide, which the added thickness mostly repeats.", "note": "This is one small glass. Its step scatters from glass to glass by 0.6 to 1.2 V, depending on the layer, so only the mean of many is a prediction. A state's shares are of its weight inside VASP's PAW spheres, and another division would give other shares.", "zero_of_the_shifts": "The blank only adds HfO₂ to HfO₂, which should shift nothing, yet its vacuum step lies 0.26 ± 0.05 V from that of the stack with no layer, for an unknown cause. So the zero of these shifts is unsure by about that much, and those from the blank were mostly more negative than the measured ones.", "threshold_shift_of_all_cells_V": {"mean": -0.406, "standard_error": 0.071, "cells": 128, "mean_from_the_stack_with_no_layer": -0.141}, "r2SCAN": {"vacuum_step_hafnia_less_silica_eV": -1.645, "slab_gap_eV": 4.034, "highest_filled_state_shares": {"Si": 0.01, "O": 0.93, "Hf": 0.0, "Eu": 0.06}, "lowest_empty_state_shares": {"Si": 0.0, "O": 0.16, "Hf": 0.77, "Eu": 0.07}, "threshold_shift_V": -0.133, "largest_force_left_eV_per_angstrom": 0.149, "dopants": {"Eu": {"effective_coordination_number": 5.27, "oxygen_bond_angstrom": 2.301, "share_of_its_oxygens_on_Si": 0.49, "share_of_its_oxygens_on_Hf": 0.66}}, "Si_O_Si_bridges": 41, "oxygens_on_one_Si": 15, "O_O_bonds": 0}, "structure_from_the_learned_potentials": {"cell_angstrom": [10.5, 10.5, 29.0], "elements": "Si O O Si O O O O O O O O O O Si O O O O Si O Si O Si O O O Si O O Si O Si Si O O O O O Si O O Si Si Si Si Si O O O O O O Si Si O O O Si Si Si Si O O O O O O Si Si O O O O O Hf O O Hf Hf O O O Hf Hf O Hf O Hf O O Hf O O O O O O O O O O Hf Hf O Hf O Hf Hf Hf O O Hf O O O O O O O O Hf O O O O O O Hf O O Hf O Hf Hf O Hf O Hf Hf Hf O O O Eu O O Eu Eu O O O O O O O O Eu Eu Eu Eu Eu O O", "tags": "01100000110010110111111101010010011001101110101111100110110000110000011012222112121222122211122222122121112111112111221112112121122211112221212211111111111111111111", "positions_angstrom": [[5.218, 5.362, 7.877], [8.998, 7.177, 12.597], [8.647, 3.628, 9.313], [4.324, 3.213, 5.988], [1.137, 1.319, 5.804], [6.629, 0.207, 6.006], [0.399, 10.289, 7.958], [4.559, 6.758, 7.318], [3.116, 4.385, 9.676], [8.965, 9.373, 11.652], [2.836, 3.386, 5.346], [2.194, 7.564, 6.534], [0.412, 8.49, 10.26], [7.838, 1.337, 8.124], [1.768, 3.582, 9.188], [8.986, 6.171, 9.832], [4.456, 1.588, 6.117], [8.832, 9.372, 9.06], [6.108, 7.632, 11.462], [9.127, 2.116, 14.961], [5.316, 5.625, 9.491], [4.073, 10.08, 9.266], [2.861, 0.588, 9.577], [5.477, 2.755, 11.472], [0.028, 6.51, 5.386], [7.476, 2.445, 15.143], [10.154, 7.907, 7.539], [10.274, 8.135, 11.855], [5.563, 3.87, 5.112], [4.366, 4.037, 7.411], [2.592, 1.421, 10.947], [4.326, 9.26, 6.165], [7.028, 4.199, 5.814], [9.558, 4.96, 8.999], [0.212, 9.013, 13.195], [3.38, 8.829, 8.53], [7.637, 2.713, 6.022], [6.226, 9.729, 12.964], [5.157, 4.375, 11.594], [1.472, 2.885, 6.083], [3.382, 6.249, 11.569], [4.462, 9.594, 10.772], [5.883, 9.197, 11.455], [0.607, 7.782, 6.216], [2.307, 6.56, 12.773], [0.201, 0.11, 6.337], [8.387, 10.15, 10.376], [5.987, 2.399, 12.972], [1.211, 8.799, 15.707], [6.795, 10.089, 10.449], [1.621, 1.61, 16.091], [1.792, 2.91, 7.674], [9.182, 0.542, 6.025], [4.134, 5.204, 10.605], [7.938, 2.205, 9.5], [9.522, 5.233, 7.435], [6.505, 2.533, 10.244], [1.543, 2.52, 10.379], [10.381, 8.952, 8.771], [7.81, 1.194, 6.522], [5.103, 0.162, 6.558], [3.623, 8.076, 7.105], [0.605, 4.666, 9.334], [8.801, 1.226, 10.459], [5.194, 0.178, 8.166], [0.514, 9.245, 5.501], [6.644, 5.122, 7.109], [0.252, 3.848, 5.61], [9.777, 5.136, 5.848], [2.732, 8.451, 15.184], [2.068, 0.799, 12.314], [8.309, 4.967, 5.126], [7.387, 4.436, 20.285], [5.609, 8.323, 22.063], [5.61, 5.604, 21.879], [2.112, 6.859, 23.461], [2.112, 5.605, 21.879], [2.564, 1.743, 18.573], [7.568, 6.312, 16.91], [5.607, 1.603, 23.452], [4.743, 1.843, 16.102], [3.857, 0.31, 23.817], [3.676, 4.042, 20.274], [7.358, 9.441, 22.349], [0.36, 4.196, 22.366], [2.106, 3.078, 22.07], [0.144, 7.657, 17.131], [7.356, 2.75, 23.886], [9.106, 1.603, 23.455], [9.109, 3.082, 22.074], [0.138, 1.305, 19.187], [6.596, 4.087, 14.195], [9.315, 3.652, 18.32], [7.358, 8.005, 23.883], [2.102, 0.355, 21.866], [9.113, 5.61, 21.885], [9.106, 0.356, 21.866], [2.111, 8.325, 22.062], [5.295, 10.117, 17.925], [0.357, 2.75, 23.888], [5.607, 0.352, 21.865], [3.406, 7.378, 16.208], [3.859, 4.193, 22.359], [0.63, 2.578, 17.693], [0.205, 6.178, 15.899], [2.016, 0.159, 19.702], [3.861, 8.007, 23.881], [2.246, 5.297, 19.402], [7.35, 9.434, 17.228], [9.178, 5.074, 19.671], [7.3, 9.705, 20.238], [9.301, 9.223, 18.034], [5.61, 6.857, 23.462], [3.448, 9.959, 15.169], [9.03, 6.504, 18.296], [7.786, 4.715, 12.794], [7.356, 0.309, 23.822], [3.862, 5.562, 23.834], [3.937, 9.869, 20.181], [7.643, 0.745, 18.394], [9.385, 0.686, 14.23], [3.86, 9.442, 22.345], [4.166, 6.052, 18.895], [1.467, 6.965, 18.517], [7.36, 5.562, 23.839], [0.846, 6.801, 12.128], [9.11, 8.328, 22.071], [0.413, 9.493, 20.249], [9.204, 10.422, 19.642], [5.61, 3.077, 22.067], [0.367, 5.563, 23.842], [2.106, 1.603, 23.453], [2.477, 9.685, 18.002], [5.483, 4.504, 19.555], [5.771, 0.499, 19.682], [9.962, 3.289, 14.279], [0.361, 9.444, 22.347], [0.354, 0.308, 23.822], [9.112, 6.86, 23.467], [3.28, 0.83, 16.884], [7.359, 4.196, 22.364], [4.942, 4.84, 14.928], [3.857, 2.751, 23.883], [0.364, 8.006, 23.881], [9.88, 5.441, 13.969], [1.903, 4.251, 17.678], [2.044, 5.345, 13.833], [1.066, 0.246, 14.067], [7.447, 2.714, 17.46], [4.072, 2.052, 11.256], [2.844, 7.844, 13.668], [7.917, 5.161, 15.359], [0.498, 4.498, 20.211], [9.507, 1.958, 16.542], [6.268, 7.725, 17.522], [5.748, 2.463, 19.162], [6.506, 4.773, 17.792], [7.417, 6.056, 11.191], [3.018, 5.194, 15.754], [8.378, 9.171, 13.856], [5.514, 0.727, 14.411], [4.093, 8.154, 18.247], [7.055, 10.192, 15.488], [8.454, 7.976, 15.961]]}, "structure_after_r2SCAN": {"cell_angstrom": [10.5, 10.5, 29.0], "elements": "Si O O Si O O O O O O O O O O Si O O O O Si O Si O Si O O O Si O O Si O Si Si O O O O O Si O O Si Si Si Si Si O O O O O O Si Si O O O Si Si Si Si O O O O O O Si Si O O O O O Hf O O Hf Hf O O O Hf Hf O Hf O Hf O O Hf O O O O O O O O O O Hf Hf O Hf O Hf Hf Hf O O Hf O O O O O O O O Hf O O O O O O Hf O O Hf O Hf Hf O Hf O Hf Hf Hf O O O Eu O O Eu Eu O O O O O O O O Eu Eu Eu Eu Eu O O", "tags": "01100000110010110111111101010010011001101110101111100110110000110000011012222112121222122211122222122121112111112111221112112121122211112221212211111111111111111111", "positions_angstrom": [[5.218, 5.362, 7.877], [9.086, 7.078, 12.449], [8.666, 3.679, 9.338], [4.324, 3.213, 5.988], [1.137, 1.319, 5.804], [6.629, 0.207, 6.006], [0.399, 10.289, 7.958], [4.559, 6.758, 7.318], [3.162, 4.356, 9.665], [9.097, 9.357, 11.619], [2.836, 3.386, 5.346], [2.194, 7.564, 6.534], [0.486, 8.451, 10.207], [7.838, 1.337, 8.124], [1.81, 3.563, 9.184], [9.134, 6.222, 9.807], [4.456, 1.588, 6.117], [8.84, 9.38, 9.077], [6.184, 7.619, 11.238], [9.326, 1.966, 14.765], [5.369, 5.582, 9.473], [4.085, 10.077, 9.253], [2.872, 0.588, 9.532], [5.517, 2.724, 11.428], [0.028, 6.51, 5.386], [7.673, 2.252, 14.946], [10.154, 7.907, 7.539], [10.362, 8.042, 11.764], [5.563, 3.87, 5.112], [4.366, 4.037, 7.411], [2.635, 1.406, 10.907], [4.326, 9.26, 6.165], [7.028, 4.199, 5.814], [9.63, 4.974, 8.988], [0.327, 8.828, 13.154], [3.38, 8.829, 8.53], [7.637, 2.713, 6.022], [6.29, 9.519, 12.965], [5.187, 4.338, 11.575], [1.472, 2.885, 6.083], [3.502, 6.298, 11.47], [4.524, 9.616, 10.75], [5.944, 9.166, 11.405], [0.607, 7.782, 6.216], [2.424, 6.522, 12.675], [0.201, 0.11, 6.337], [8.462, 10.181, 10.405], [6.077, 2.337, 12.895], [1.439, 8.616, 15.694], [6.872, 10.186, 10.544], [1.901, 1.44, 16.041], [1.792, 2.91, 7.674], [9.182, 0.542, 6.025], [4.19, 5.174, 10.573], [7.99, 2.219, 9.485], [9.522, 5.233, 7.435], [6.553, 2.549, 10.205], [1.573, 2.518, 10.391], [10.381, 8.952, 8.771], [7.81, 1.194, 6.522], [5.103, 0.162, 6.558], [3.623, 8.076, 7.105], [0.664, 4.66, 9.318], [8.893, 1.258, 10.431], [5.194, 0.178, 8.166], [0.514, 9.245, 5.501], [6.644, 5.122, 7.109], [0.252, 3.848, 5.61], [9.777, 5.136, 5.848], [2.955, 8.324, 15.13], [2.17, 0.714, 12.252], [8.309, 4.967, 5.126], [7.694, 4.098, 20.169], [5.917, 7.97, 21.915], [5.918, 5.251, 21.731], [2.42, 6.506, 23.313], [2.419, 5.252, 21.731], [2.828, 1.515, 18.537], [7.845, 6.059, 16.851], [5.915, 1.25, 23.304], [5.04, 1.71, 16.181], [4.165, -0.043, 23.669], [3.962, 3.728, 20.16], [7.666, 9.088, 22.201], [0.667, 3.843, 22.219], [2.414, 2.725, 21.922], [0.438, 7.397, 17.083], [7.664, 2.397, 23.738], [9.414, 1.25, 23.307], [9.417, 2.728, 21.926], [0.405, 0.982, 19.039], [6.795, 3.957, 14.121], [9.573, 3.344, 18.23], [7.666, 7.652, 23.735], [2.41, 0.002, 21.718], [9.421, 5.256, 21.737], [9.414, 0.003, 21.718], [2.419, 7.972, 21.915], [5.601, 9.864, 17.831], [0.665, 2.397, 23.74], [5.915, -0.001, 21.717], [3.674, 7.222, 16.079], [4.167, 3.84, 22.211], [0.85, 2.336, 17.602], [0.522, 5.966, 15.809], [2.282, -0.098, 19.588], [4.168, 7.654, 23.734], [2.542, 4.987, 19.305], [7.608, 9.163, 17.164], [9.465, 4.759, 19.55], [7.599, 9.362, 20.108], [9.585, 8.928, 17.921], [5.918, 6.504, 23.314], [3.679, 9.825, 15.135], [9.353, 6.201, 18.19], [7.902, 4.659, 12.725], [7.664, -0.044, 23.674], [4.17, 5.209, 23.686], [4.222, 9.561, 20.068], [7.947, 0.466, 18.342], [9.53, 0.52, 14.073], [4.168, 9.088, 22.197], [4.437, 5.714, 18.801], [1.811, 6.694, 18.407], [7.668, 5.209, 23.691], [0.956, 6.708, 12.025], [9.418, 7.975, 21.923], [0.712, 9.186, 20.122], [9.502, 10.108, 19.524], [5.917, 2.724, 21.92], [0.675, 5.21, 23.694], [2.414, 1.25, 23.306], [2.759, 9.494, 17.891], [5.779, 4.193, 19.471], [6.084, 0.2, 19.578], [10.154, 3.112, 14.034], [0.669, 9.09, 22.199], [0.662, -0.045, 23.674], [9.42, 6.507, 23.319], [3.541, 0.662, 16.852], [7.667, 3.842, 22.216], [5.158, 4.69, 14.863], [4.165, 2.398, 23.735], [0.672, 7.653, 23.733], [10.09, 5.309, 13.794], [2.111, 3.984, 17.605], [2.224, 5.248, 13.669], [1.236, 0.081, 14.038], [7.631, 2.423, 17.293], [4.114, 2.035, 11.197], [2.96, 7.79, 13.586], [8.163, 4.887, 15.323], [0.782, 4.179, 20.09], [9.774, 1.815, 16.335], [6.552, 7.452, 17.488], [6.022, 2.16, 19.088], [6.788, 4.539, 17.747], [7.442, 5.947, 11.043], [3.157, 5.029, 15.658], [8.504, 8.972, 13.815], [5.729, 0.626, 14.37], [4.362, 7.875, 18.196], [7.287, 10.051, 15.501], [8.648, 7.716, 15.889]]}, "run_times": ["melt and quench of 2 cells with the learned potential PET-MAD, 64 runs (164 atoms): 2,331 to 5,099 s each on 4 vCPUs (AMD EPYC, Intel Xeon).", "r²SCAN relaxation in VASP, 128 runs (164 atoms): 930 to 4,250 s each on 16 vCPUs (AMD EPYC, Intel Xeon).", "HSE06 single point in VASP, 4 runs (164 atoms): 1,273 to 1,551 s each on 16 vCPUs (AMD EPYC)."]}